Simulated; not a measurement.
{"formula": "AgHg2AlS4", "space_group": "I-42m", "property": "quasiparticle band gap", "method": {"name": "G₀W₀ from r²SCAN with the DFT code's correction for the incomplete basis, without phonons or spin–orbit coupling, but for the values that name the coupling", "program": "The DFT code, with the basis correction from", "known_error": "In our tests on 29 compounds of Ag, G₀W₀ from r²SCAN with the basis correction and the self-energy's diagonal alone missed 16 measured band gaps by 0.2 eV on average (by 7% in the median) and by 0.4 at worst, and was too wide in 4 and too narrow in 12. It lay from 0.27 eV below to 0.70 eV above the 13 measured optical gaps, which excitons can lower, and differed from them by 9% in the median. Spin–orbit coupling was included in those tests."}, "notes": ["For the gap with spin–orbit coupling, each band edge is moved as the coupling moves it in r²SCAN.", "Excitons absorb light below this gap: by some tens of meV in a covalent semiconductor, by up to several tenths of an eV in an oxide, and by 1 to 4 eV where molecular ions or separate groups, such as NO₂⁻ or VO₄³⁻, hold them.", "Coordinates of k are in the reciprocal axes of the conventional cell."], "caution": "Some of these results are doubtful; see the notes after them.", "structure": {"cell": {"a": 5.837, "c": 11.056}, "sites": [["Ag", "2a", 0, 0, 0], ["Hg", "4d", 0, 0.5, 0.25], ["Al", "2b", 0, 0, 0.5], ["S", "8i", 0.2283, 0.2283, 0.3865]], "relaxed_in": "r²SCAN", "starting_structure": "a calculated one, made by putting other elements into a structure from the Materials Project or the Crystallography Open Database and relaxing it with the learned potential PET-OMat"}, "values": {"band_gap_eV": 1.78, "gap_type": "direct, or nearly so", "valence_top_at": "Γ", "conduction_bottom_at": "Γ", "least_direct_gap_eV": 1.78, "numerical_error_eV": 0.26, "quasiparticle_weight_at_valence_top": 0.74, "quasiparticle_weight_at_conduction_bottom": 0.78, "gap_between_the_same_states_in_r²SCAN_eV": 0.91, "gap_between_the_same_states_with_bare_exchange_eV": 7.4, "band_gap_with_spin_orbit_eV": 1.76, "least_direct_gap_with_spin_orbit_eV": 1.76}, "ground_state": {"method": "r²SCAN", "program": "dft", "energy_above_hull_meV_per_atom": 22, "band_gap_eV": 0.87, "band_gap_with_spin_orbit_eV": 0.84, "magnetic_order": "none"}, "notes_on_the_results": {"notes": ["Other k-points, in another valley or along a flat band, lie so near an edge in energy that whether the gap is direct is too close to tell. Taken at face value, the valence band is about as high at a point near k = (0.53, 0, 0.03) as at Γ.", "In r²SCAN the valence-band top is at a point near k = (0.53, 0, 0.03), where G₀W₀'s band is too near its own top to tell which is higher.", "On 64 k-points, with the screening and the empty bands cut off at 100 eV, G₀W₀'s gap is an unconverged 1.46 eV between the final edge states. Extrapolating the mesh, from 32 and 64 points, changes that by +0.06 eV. The DFT code's own correction for the incomplete basis, taken from two further runs on that finer mesh, one without it and one with it and with the program's own choice of bands and screening cutoff, changes it by +0.26 eV. The numerical error is about ±0.26 eV, mostly from the basis. The basis's share of that error isn't measured for this crystal, but is taken as 40% of the correction, and at least 0.25 eV.", "The compact d levels of Ag converge very slowly with the basis in GW, so where they form a band edge, the gap rests on the DFT code's correction for that basis, and may be off by a few tenths of an eV.", "As is usual, this G₀W₀ takes only the self-energy's diagonal, and linearises the quasiparticle equation. The weights Z are from the runs without the basis correction.", "The DFT code gives the quasiparticle levels and their correction for the basis, and our own scripts extrapolate them in k-points and interpolate them onto a denser mesh of k-points."]}, "run_times": {"this_property": ["G₀W₀@r²SCAN quasiparticle energies with their ground state (8 atoms, 32 k-points, 471 bands, 100 eV screening cutoff): 28 s on 4 vCPUs (AMD EPYC).", "G₀W₀@r²SCAN quasiparticle energies with their ground state (8 atoms, 4×4×4 k-mesh, 471 bands, 100 eV screening cutoff): 30 s on 16 vCPUs (AMD EPYC).", "r²SCAN single point with band energies, 2 runs (8 atoms, 147 k-points): 9 s (bands at 2 k-points) and 10 s (bands at 10 k-points) on 4 vCPUs (AMD EPYC).", "G₀W₀@r²SCAN quasiparticle energies without the basis correction, with their ground state (8 atoms, 4×4×4 k-mesh, 471 bands, 100 eV screening cutoff): 2.0 min on 4 vCPUs (Intel Xeon).", "G₀W₀@r²SCAN quasiparticle energies with the basis correction, with their ground state (8 atoms, 4×4×4 k-mesh, 284 bands, 100 eV screening cutoff): 86 s on 4 vCPUs (Intel Xeon).", "r²SCAN+SOC single point with band energies (8 atoms, 75 k-points, with a search for the band edges over many further k-points): 13 s on 16 vCPUs (AMD EPYC).", "Together these used 28 vCPU-minutes."]}}